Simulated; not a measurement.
{"formula": "ScPdCu", "space_group": "Cmcm", "property": "orbital make-up of the electronic states", "method": {"name": "r²SCAN, with Löwdin's projections of the states", "program": "our DFT code", "known_error": "In our tests on 61 crystals, our DFT code and VASP agreed within 0.05 eV on a centre and 1 point on a share nine times in ten, but another choice of orbitals often changes a share by 10 to 60% of itself, and typically moves a centre by 0.1 eV, or by 0.3 for an early metal's d and 0.7 for a metal's p."}, "notes": ["Our DFT code projects the states on free atoms' orbitals, made orthogonal by Löwdin's method, and our own script averages over energy, so counts and shares are approximate.", "A shell's centre is the mean energy of the middle 80% of its filled states, over all its element's atoms, and its marks are the means around their 10% and 90% points. Its count includes its share of the bonds, so a formally empty shell has one too.", "Energies are from the Fermi level, and states are counted down to −12 eV, or −17 for Sc 3d. A shell may have gaps between its marks, so its centre is a mean and needn't be a level. Weight in a distant band can pull a mark far out, and the centre too.", "Densities of states are of both spins, and are converged to about 5%, except beside narrow peaks and in dips. Those at the Fermi level are averaged over about 0.1 eV, so beside a steep edge they take in its tail.", "The rest of the states lies in shells that aren't named, such as most elements' outer s, or in no orbital, as between the atoms. Most metals' empty p shells aren't projected on, so their neighbours' counts and shares take in part of that weight.", "The d shell of Sc is wide enough to take in part of the neighbours' states, so its weight in the filled states and at the Fermi level can be too high."], "structure": {"cell": {"a": 4.258, "b": 8.967, "c": 5.118}, "sites": [["Sc", "4c", 0, 0.2924, 0.25], ["Pd", "4c", 0, 0.5975, 0.25], ["Cu", "4a", 0, 0, 0]], "relaxed_in": "r²SCAN", "starting_structure": "a calculated one from the Alexandria database"}, "values": {"filled_shells": {"Sc 3d": {"electrons_per_atom": 1.8, "centre_eV": -2.33, "lower_mark_eV": -4.8, "upper_mark_eV": -0.2}, "Pd 4d": {"electrons_per_atom": 9.3, "centre_eV": -3.75, "lower_mark_eV": -4.9, "upper_mark_eV": -2.3}, "Cu 3d": {"electrons_per_atom": 9.7, "centre_eV": -2.89, "lower_mark_eV": -4.3, "upper_mark_eV": -2.0}}, "states_at_the_fermi_level_per_eV_per_atom": 0.64, "mean_states_per_eV_per_atom_in_ranges_from_the_fermi_level": {"−1.5 to 0 eV": 0.42, "−0.3 to 0 eV": 0.56, "0 to 0.3 eV": 0.74, "0 to 1.5 eV": 0.69}, "shares_at_the_fermi_level_percent": {"Sc 3d": 48, "Cu 3d": 10, "Pd 4d": 6, "the rest": 36}, "states_at_the_fermi_level_per_eV_per_atom_of_its_element": {"Sc 3d": 0.93, "Pd 4d": 0.11, "Cu 3d": 0.19}}, "ground_state": {"method": "r²SCAN", "program": "our DFT code", "energy_above_hull_meV_per_atom": 43, "magnetic_order": "none"}, "notes_on_the_results": {"notes": ["Within 1.5 eV of the Fermi level the density of states, per eV and atom and averaged over about 0.1 eV, is highest (1.05) at the upper end of that range. Within 1.5 eV of the Fermi level it is lowest (0.29) at −1.45 eV."]}, "run_times": {"this_property": ["Our DFT code, r²SCAN single point with density of states (6 atoms, 567 k-points, 3,757-point k-mesh for the density of states): 21 s on 16 vCPUs (AMD EPYC)."]}}